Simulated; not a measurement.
{"formula": "AgAuCl4", "space_group": "C2/c", "property": "Seebeck coefficient against doping and temperature", "of": {"carriers": "holes"}, "method": {"name": "Boltzmann equation at a constant relaxation time, on HSE06's bands with spin–orbit coupling, as our own script fitted them to its levels and r²SCAN's", "program": "The DFT code and BoltzTraP2 26.3.1", "known_error": "In our tests on 16 doped crystals with gaps under 1 eV in r²SCAN, it missed 66 measured coefficients by 20 μV/K in the median, and nine in ten by under 70. Our checks add no k-points between the lines that a note describes, so a value can occasionally be off by several times what they show, above all where many bands cross near an edge, as in a supercell."}, "notes": ["Each mass is that of one parabolic band with as many holes and the same conductivity or Seebeck coefficient.", "The values without an axis are for grains of all orientations side by side. In so low a symmetry the axes are the conductivity's principal ones, which are found anew at each doping and temperature.", "While one sign of carrier conducts, the coefficient depends on how the relaxation time changes with energy, and not on its length. The second set of values has scattering in proportion to the density of states, which in doped crystals missed measurements by more, nearly always falling short, and sometimes had the wrong sign.", "Doping only moves the Fermi level in the static crystal's bands, which is crude at 10²¹ per cm³. Phonon drag and polarons are left out, and whether the crystal can be so doped or so heated isn't calculated.", "The remaining notes are on the crystal's structure and ground state.", "r²SCAN+rVV10 puts Cu's and Ag's filled d levels too high, so such a compound's gap is typically 1 to 2 eV too narrow, and can close."], "caution": "Some of these results are doubtful; see the notes after them.", "structure": {"cell": {"a": 12.405, "b": 4.024, "c": 13.041, "beta": 117.84}, "sites": [["Ag", "4e", 0, 0.4836, 0.25], ["Au", "4a", 0, 0, 0], ["Cl", "8f", 0.1206, 0.016, 0.4087], ["Cl", "8f", 0.1404, 0.3197, 0.6502]], "relaxed_in": "r²SCAN+rVV10", "starting_structure": "a measured one from the Crystallography Open Database"}, "values": {"net_doping_per_cm3": [1e+18, 1e+19, 1e+20, 1e+21], "seebeck_coefficient_microvolt_per_K": {"300 K": [572, 377, 205, 116], "600 K": [731, 533, 340, 170], "900 K": [793, 595, 398, 209]}, "seebeck_coefficient_with_scattering_by_density_of_states_microvolt_per_K": {"300 K": [488, 291, 107, -14], "600 K": [611, 413, 219, 53], "900 K": [689, 491, 294, 112]}, "seebeck_coefficient_by_axis_microvolt_per_K": {"best conducting": {"300 K": [558, 362, 186, 133], "600 K": [753, 555, 362, 188], "900 K": [810, 611, 414, null]}, "second": {"300 K": [586, 391, 222, 88], "600 K": [700, 503, 310, 142], "900 K": [768, 569, 372, 186]}, "third": {"300 K": [586, 391, 222, 129], "600 K": [746, 548, 354, 180], "900 K": [801, 603, 405, 213]}}, "conductivity_over_relaxation_time_1e18_per_ohm_m_s": {"300 K": [0.018, 0.17, 1.6, 11], "600 K": [0.01, 0.1, 0.98, 7.9], "900 K": [0.0069, 0.069, 0.68, 6.0]}, "conductivity_over_relaxation_time_by_axis_1e18_per_ohm_m_s": {"best conducting": {"300 K": [0.025, 0.25, 2.2, 14], "600 K": [0.013, 0.13, 1.3, 11], "900 K": [0.0096, 0.096, 0.95, null]}, "second": {"300 K": [0.019, 0.19, 1.8, 12], "600 K": [0.012, 0.12, 1.1, 8.1], "900 K": [0.0071, 0.071, 0.69, 5.7]}, "third": {"300 K": [0.0082, 0.081, 0.76, 6.0], "600 K": [0.0054, 0.054, 0.53, 4.5], "900 K": [0.0039, 0.039, 0.38, 3.5]}}, "undoped_seebeck_coefficient_microvolt_per_K": {"900 K": -394}, "undoped_seebeck_coefficient_with_scattering_by_density_of_states_microvolt_per_K": {"900 K": -762}, "undoped_seebeck_coefficient_by_axis_microvolt_per_K": {"best conducting": {"900 K": null}, "second": {"900 K": -467}, "third": {"900 K": 310}}, "undoped_conductivity_over_relaxation_time_1e18_per_ohm_m_s": {"900 K": 8.5e-05}, "undoped_conductivity_over_relaxation_time_by_axis_1e18_per_ohm_m_s": {"best conducting": {"900 K": 0.00012}, "second": {"900 K": 9.4e-05}, "third": {"900 K": 4.5e-05}}, "undoped_carriers_of_each_sign_per_cm3": {"900 K": 3900000000000000.0}, "fermi_level_below_the_valence_band_top_eV": {"300 K": [-0.1, -0.04, 0.03, 0.12], "600 K": [-0.3, -0.18, -0.06, 0.08], "900 K": [-0.53, -0.35, -0.17, 0.02]}, "conductivity_mass_in_electron_masses": {"300 K": [1.6, 1.6, 1.8, 2.6], "600 K": [2.8, 2.8, 2.9, 3.6], "900 K": [4.1, 4.1, 4.2, 4.7]}, "seebeck_mass_in_electron_masses": {"300 K": [1.8, 1.9, 2.2, 4.3], "600 K": [3.1, 3.2, 3.3, 3.7], "900 K": [3.4, 3.4, 3.4, 3.4]}, "highest_power_factor_over_relaxation_time_1e10_W_per_m_K2_s": {"300 K": 14, "600 K": 23, "900 K": 26}, "doping_at_that_power_factor_per_cm3": {"300 K": 1e+21, "600 K": 1e+21, "900 K": 1e+21}, "seebeck_coefficient_at_that_power_factor_microvolt_per_K": {"300 K": 116, "600 K": 170, "900 K": 209}, "gap_of_these_bands_eV": 1.83}, "ground_state": {"method": "r²SCAN+rVV10", "program": "dft", "energy_above_hull_meV_per_atom": 0, "magnetic_order": "none"}, "notes_on_the_results": {"notes": ["The bands are r²SCAN's, corrected by a fit to HSE06's own levels at 39 k-points. Near the edges the fit misses a point that is left out of it by about 3 meV, on average.", "The bands have a gap of 1.83 eV, against a gap of 0.76 eV in r²SCAN with spin–orbit coupling.", "Within 0.3 eV of their top, the valence bands have maxima at the zone-boundary point k = (1, 0, 0) (one valley), at a point near k = (1, 0.35, 0) (2 valleys, 0.11 eV lower), at a point near k = (0.54, 0, 0.09) (2 valleys, 0.20 eV lower), at a point near k = (0.99, 0.43, 0) (2 valleys, 0.24 eV lower) and further off at other points. Here k is in the reciprocal axes of the conventional cell. Valleys with a barrier of under 15 meV between them count as one. Where two bands cross, the interpolation can make the crossing look like a valley.", "The sums count the calculated bands' states within 1.2 eV of the band edges, with BoltzTraP2's limit on the Fermi function's argument (fd._FD_XMAX) set to 60. For the second set, our script finds the mean squared velocity at each energy in bins of 0.005 meV, on up to eight randomly shifted k-meshes.", "BoltzTraP2 interpolated the bands from 465 k-points that symmetry leaves distinct, and misses further points near the edges by about 1 meV. The crystal's lattice planes lie up to 11.5 Å apart, so each k-point near a band edge was put on a line of 12 across the zone, at right angles to those planes. As a check, the sums were repeated with lines of half as many, and with a Fourier series that is smoother from one line to the next, each time with other random shifts. That changes the given tables of Seebeck coefficients and conductivities by 5% or less, with a coefficient's size taken as at least 86 μV/K and at most 500. Any that it changes by over 5%, or doesn't give, is null, as is an axis's coefficient wherever its conductivity is. So is any mass or power factor that rests on one, or itself changes by over 10%, or whose best doping isn't settled.", "The undoped values hang on the gap, and the coefficient above all on the assumption that electrons and holes have the same relaxation time. At 900 K they hold only for a perfect crystal, since a real one's defects can outnumber so few carriers. At 300 and 600 K so few carriers cross the gap that they aren't given.", "The highest power factor is sought among the dopings of 10¹⁷ to 10²¹ per cm³ that give the coefficient the carriers' own sign, and leave the Fermi level within 0.5 eV of the gap. At 300, 600 and 900 K it is still rising at one of those limits."]}, "run_times": {"this_property": ["r²SCAN single point, 2 runs (12 atoms): 18 s (36 k-points) and 40 s (162 k-points) on 4 vCPUs (AMD EPYC).", "r²SCAN single point with band energies (12 atoms, 108 k-points, bands at 146 k-points): 13 s on 16 vCPUs (AMD EPYC).", "r²SCAN single point with band energies (12 atoms, 108 k-points, bands at 5 k-points): 27 s on 4 vCPUs (AMD EPYC).", "r²SCAN+SOC single point with band energies, 4 runs (12 atoms, 100 k-points): from 17 s (bands at 9 k-points) to 34 s (bands at 60 k-points) on 16 vCPUs (AMD EPYC), summing to 1.9 min.", "Gaussian-process model of a hybrid's correction to the bands, 3 runs: 1 s each on 4 vCPUs (AMD EPYC), summing to 3 s.", "HSE06+SOC single point with band energies, 3 runs (12 atoms, 25 k-points, light settings): from 66 s (bands at 12 k-points) to 79 s (bands at 9 k-points) on 32 vCPUs (AMD EPYC), summing to 3.6 min.", "r²SCAN+SOC single point with band energies, 3 runs (12 atoms, 100 k-points, bands at 110 k-points): 84 s to 2.6 min each on 16 vCPUs (Intel Xeon), summing to 5.7 min.", "BoltzTraP2, band interpolation and Boltzmann transport, 3 runs (12 atoms, 10 bands): from 16 s (236 irreducible k-points) to 22 s (465 irreducible k-points) on 4 vCPUs (Intel Xeon), summing to 59 s.", "BoltzTraP2, band interpolation and search for valleys (12 atoms, 10 bands, 141 irreducible k-points): 5 s on 4 vCPUs (Intel Xeon).", "Together these used 4.2 vCPU-hours."]}}